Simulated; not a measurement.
{"material": "amorphous SiO₂/largely crystalline HfO₂ with an oxide layer of 75% Ga and 25% Sc", "family": "dipole layers between amorphous silica and largely crystalline hafnia", "design": {"dopant": "Sc", "codopant": "Ga", "share": 75}, "added_cations_1e14_per_cm2": {"Ga": 5.44, "Sc": 1.81}, "method": "Learned potentials made this structure. NEP89 quenched the two films, and PET-MAD relaxed them, and then, with every mass set to 25 u, melted the middle of the stack at 5000 K, held it at 3200 K for 4.5 ps, cooled it to 1400 K in 9 ps and then to 100 K, and relaxed it. r²SCAN at 500 eV (PAW, Γ point, dipole correction) then relaxed it for up to 12 steps, towards 0.12 eV/Å. Atoms tagged 0 stayed where the potentials put them, and those tagged 2 moved as one body. The undoped stacks' and crystalline oxides' values were calculated beforehand in the DFT code, with the same PAW files. A threshold shift is the vacuum step of a blank, which is the same stack with a layer of HfO₂, less this stack's.", "check_against_measurements": "This method missed its check: for six elements, differences between mean shifts were 0.32 V off, where 0.25 was allowed and predicting no change gives 0.44. That supports a large change's direction, and not its size. The other quantities are unchecked. No measured shift was compared for Ga. Measured with Sc alone, in other stacks: −0.05 V for a whole film of its oxide, with fixed charge taken out (Adachi et al., ECS Transactions 11(4), 157, 2007).", "limits": "There is no silicon channel, gate metal or fixed charge, and the layer was put at the interface by hand. The potentials have no explicit long-range electrostatics. PET-MAD's energies favour large dipoles more than r²SCAN's do, so it probably exaggerates differences between layers. The slab's free faces can set its gap. The melt's height is fixed by an assumed volume for each oxide, which the added thickness mostly repeats.", "note": "This is one small glass. Its step scatters from glass to glass by 0.6 to 1.2 V, depending on the layer, so only the mean of many is a prediction. A state's shares are as the DFT code divides it among the atoms, and another division would give other shares.", "zero_of_the_shifts": "The blank only adds HfO₂ to HfO₂, which should shift nothing, yet its vacuum step lies 0.26 ± 0.05 V from that of the stack with no layer, for an unknown cause. So the zero of these shifts is unsure by about that much, and those from the blank were mostly more negative than the measured ones.", "threshold_shift_of_all_cells_V": {"mean": 0.043, "standard_error": 0.068, "cells": 127, "mean_from_the_stack_with_no_layer": 0.308}, "r2SCAN": {"vacuum_step_hafnia_less_silica_eV": -1.786, "slab_gap_eV": 3.969, "highest_filled_state_shares": {"O": 0.95, "Si": 0.04, "Hf": 0.0, "Ga": 0.0, "Sc": 0.01}, "lowest_empty_state_shares": {"O": 0.5, "Si": 0.02, "Hf": 0.28, "Ga": 0.19, "Sc": 0.01}, "threshold_shift_V": 0.417, "largest_force_left_eV_per_angstrom": 0.109, "dopants": {"Ga": {"effective_coordination_number": 3.9, "oxygen_bond_angstrom": 1.86, "share_of_its_oxygens_on_Si": 0.55, "share_of_its_oxygens_on_Hf": 0.55}, "Sc": {"effective_coordination_number": 3.46, "oxygen_bond_angstrom": 1.971, "share_of_its_oxygens_on_Si": 0.75, "share_of_its_oxygens_on_Hf": 0.25}}, "Si_O_Si_bridges": 37, "oxygens_on_one_Si": 22, "O_O_bonds": 0}, "structure_from_the_learned_potentials": {"cell_angstrom": [10.5, 10.5, 29.0], "elements": "O O Si O O O O Si Si O O Si O O O Si O O Si Si Si O O Si O O O Si O O Si Si O O O O O Si Si O O O Si Si O O Si O O Si O O O O O O O O O Si O Si Si O O O O Si Si O O Si Hf O O O Hf Hf O O O Hf O Hf O Hf Hf O O Hf Hf O O O O Hf O O O O Hf Hf O Hf Hf O O O O O O O O O Hf Hf Hf Hf O O O O O Hf O O Hf O O O O Hf O O O Hf Hf O O O Hf O O O O O O O Ga O Sc O Ga O Ga Ga Ga Sc O O O O Ga O", "tags": "10001011101011000110110111110011001110110101000100010101111001010000100011221212111121222222212221121212211211221112122212211111111212221122122111111111111111111111", "positions_angstrom": [[9.473, 0.439, 11.992], [0.514, 7.755, 8.183], [7.578, 5.099, 6.221], [5.448, 2.96, 7.575], [9.556, 8.238, 12.154], [6.96, 9.418, 6.004], [7.255, 9.124, 12.704], [7.608, 3.683, 15.584], [2.748, 0.468, 9.71], [1.35, 4.02, 5.637], [0.584, 6.764, 13.958], [0.034, 3.964, 6.621], [1.432, 1.217, 10.236], [2.547, 0.073, 13.372], [3.249, 5.728, 5.867], [6.077, 6.374, 8.475], [7.47, 6.648, 5.647], [9.828, 5.923, 9.863], [8.616, 9.556, 11.858], [3.808, 7.034, 6.631], [6.468, 3.335, 10.522], [7.708, 4.373, 10.478], [5.039, 7.69, 5.802], [4.488, 7.558, 16.132], [6.84, 2.373, 16.284], [7.97, 9.738, 10.339], [7.261, 1.9, 10.221], [5.697, 4.31, 13.262], [6.71, 7.757, 7.908], [0.316, 5.029, 7.813], [7.795, 0.577, 9.448], [5.544, 1.282, 15.999], [4.504, 6.445, 8.005], [2.979, 3.756, 7.708], [4.195, 1.862, 15.414], [3.601, 10.369, 10.947], [9.253, 5.574, 12.321], [4.164, 3.02, 8.532], [9.238, 4.78, 10.87], [2.962, 5.547, 19.934], [4.05, 3.232, 5.384], [1.905, 6.361, 9.727], [5.555, 2.891, 5.969], [9.688, 6.918, 13.122], [9.461, 0.794, 8.815], [3.743, 1.508, 8.941], [9.966, 0.881, 7.286], [2.187, 8.312, 11.772], [0.534, 10.145, 6.973], [2.902, 4.169, 6.117], [2.411, 9.718, 8.712], [6.395, 6.53, 10.028], [6.595, 4.036, 5.457], [5.856, 3.339, 12.002], [0.008, 2.388, 7.009], [5.663, 3.831, 18.098], [4.589, 8.889, 12.829], [6.233, 5.917, 13.139], [2.061, 5.671, 12.231], [0.559, 6.25, 8.824], [9.084, 4.483, 6.055], [3.15, 9.546, 12.288], [1.488, 8.949, 7.627], [5.042, 3.691, 9.757], [8.576, 0.774, 6.475], [6.12, 1.372, 5.794], [6.996, 5.216, 7.756], [7.029, 0.372, 6.73], [2.526, 6.79, 11.184], [2.605, 8.134, 6.741], [6.599, 0.377, 8.354], [6.583, 7.89, 6.284], [1.761, 2.212, 18.157], [10.336, 6.711, 17.576], [6.531, 5.571, 23.608], [1.612, 0.323, 21.802], [4.296, 3.87, 19.538], [2.723, 9.07, 22.084], [5.125, 6.83, 17.492], [9.389, 3.822, 21.603], [6.266, 0.208, 15.073], [1.541, 5.483, 18.197], [7.799, 7.462, 18.061], [9.556, 3.817, 19.466], [4.088, 2.073, 23.572], [1.948, 9.067, 17.592], [0.136, 0.32, 23.189], [4.142, 0.324, 21.608], [9.337, 2.073, 23.563], [2.726, 2.073, 22.092], [7.973, 5.57, 22.08], [9.336, 5.576, 23.559], [6.532, 9.066, 23.608], [2.985, 2.116, 19.925], [1.28, 2.071, 23.616], [5.387, 0.318, 23.193], [4.139, 3.82, 21.608], [3.059, 9.096, 19.924], [7.146, 5.226, 16.107], [6.858, 3.819, 21.801], [2.458, 5.312, 14.111], [5.386, 7.318, 23.186], [2.548, 7.233, 18.132], [5.387, 3.819, 23.194], [7.974, 2.07, 22.085], [8.219, 5.592, 19.861], [0.233, 5.56, 19.747], [1.609, 3.821, 21.802], [1.274, 5.356, 15.999], [5.479, 5.723, 19.759], [9.386, 7.32, 21.597], [6.859, 0.32, 21.798], [0.33, 3.783, 17.837], [4.111, 6.754, 11.096], [6.88, 2.151, 18.443], [0.134, 3.821, 23.191], [4.175, 7.321, 19.434], [2.723, 5.573, 22.086], [1.278, 5.574, 23.61], [9.39, 0.325, 21.601], [8.742, 7.086, 14.49], [4.137, 7.318, 21.602], [6.531, 2.067, 23.612], [4.235, 0.331, 19.422], [8.275, 2.102, 19.983], [0.214, 1.846, 19.397], [9.517, 0.226, 19.537], [7.974, 0.25, 18.169], [2.682, 0.412, 18.034], [5.911, 7.906, 15.22], [5.387, 0.856, 17.586], [0.134, 7.32, 23.183], [8.318, 9.009, 20.026], [1.606, 7.321, 21.791], [4.089, 9.069, 23.558], [7.973, 9.07, 22.078], [6.812, 5.56, 18.243], [0.848, 8.761, 16.061], [6.857, 7.32, 21.791], [1.28, 9.068, 23.608], [9.497, 7.278, 19.342], [9.338, 9.072, 23.553], [4.087, 5.574, 23.563], [5.485, 1.984, 19.861], [1.228, 1.884, 16.225], [9.17, 3.537, 15.404], [0.183, 9.176, 18.952], [8.128, 3.826, 18.067], [7.12, 9.117, 18.532], [6.858, 3.672, 14.175], [2.458, 1.653, 14.575], [1.569, 3.462, 14.22], [0.431, 3.59, 15.761], [3.784, 8.932, 16.577], [5.933, 9.394, 13.965], [7.047, 6.499, 14.743], [0.22, 7.075, 15.771], [5.784, 7.349, 11.622], [10.07, 3.388, 10.92], [5.466, 9.095, 19.252], [3.576, 6.633, 15.201], [4.2, 4.342, 13.786], [10.319, 1.613, 10.858], [2.901, 3.883, 18.004]]}, "structure_after_r2SCAN": {"cell_angstrom": [10.5, 10.5, 29.0], "elements": "O O Si O O O O Si Si O O Si O O O Si O O Si Si Si O O Si O O O Si O O Si Si O O O O O Si Si O O O Si Si O O Si O O Si O O O O O O O O O Si O Si Si O O O O Si Si O O Si Hf O O O Hf Hf O O O Hf O Hf O Hf Hf O O Hf Hf O O O O Hf O O O O Hf Hf O Hf Hf O O O O O O O O O Hf Hf Hf Hf O O O O O Hf O O Hf O O O O Hf O O O Hf Hf O O O Hf O O O O O O O Ga O Sc O Ga O Ga Ga Ga Sc O O O O Ga O", "tags": "10001011101011000110110111110011001110110101000100010101111001010000100011221212111121222222212221121212211211221112122212211111111212221122122111111111111111111111", "positions_angstrom": [[9.453, 0.383, 11.983], [0.514, 7.755, 8.183], [7.578, 5.099, 6.221], [5.448, 2.96, 7.575], [9.498, 8.176, 12.165], [6.96, 9.418, 6.004], [7.213, 9.08, 12.696], [7.498, 3.562, 15.61], [2.753, 0.462, 9.711], [1.35, 4.02, 5.637], [0.524, 6.676, 13.935], [0.034, 3.964, 6.621], [1.432, 1.198, 10.247], [2.505, 0.0, 13.35], [3.249, 5.728, 5.867], [6.077, 6.374, 8.475], [7.47, 6.648, 5.647], [9.853, 5.906, 9.887], [8.581, 9.506, 11.853], [3.808, 7.034, 6.631], [6.483, 3.306, 10.494], [7.72, 4.339, 10.389], [5.039, 7.69, 5.802], [4.399, 7.432, 16.112], [6.737, 2.252, 16.315], [7.963, 9.702, 10.324], [7.268, 1.862, 10.234], [5.616, 4.228, 13.248], [6.71, 7.757, 7.908], [0.316, 5.029, 7.813], [7.803, 0.554, 9.444], [5.433, 1.182, 16.005], [4.504, 6.445, 8.005], [2.979, 3.756, 7.708], [4.095, 1.8, 15.427], [3.598, 10.344, 10.946], [9.169, 5.515, 12.309], [4.164, 3.02, 8.532], [9.23, 4.742, 10.849], [2.838, 5.413, 19.923], [4.05, 3.232, 5.384], [1.926, 6.341, 9.686], [5.555, 2.891, 5.969], [9.625, 6.845, 13.112], [9.461, 0.794, 8.815], [3.743, 1.508, 8.941], [9.966, 0.881, 7.286], [2.173, 8.266, 11.719], [0.534, 10.145, 6.973], [2.902, 4.169, 6.117], [2.411, 9.718, 8.712], [6.398, 6.507, 10.03], [6.595, 4.036, 5.457], [5.902, 3.303, 11.981], [0.008, 2.388, 7.009], [5.539, 3.704, 18.106], [4.545, 8.816, 12.816], [6.177, 5.826, 13.163], [1.99, 5.621, 12.184], [0.559, 6.25, 8.824], [9.084, 4.483, 6.055], [3.126, 9.492, 12.259], [1.488, 8.949, 7.627], [5.047, 3.675, 9.758], [8.576, 0.774, 6.475], [6.12, 1.372, 5.794], [6.996, 5.216, 7.756], [7.029, 0.372, 6.73], [2.515, 6.738, 11.159], [2.605, 8.134, 6.741], [6.599, 0.377, 8.354], [6.583, 7.89, 6.284], [1.64, 2.077, 18.128], [10.195, 6.559, 17.565], [6.421, 5.432, 23.599], [1.502, 0.184, 21.793], [4.163, 3.738, 19.526], [2.613, 8.931, 22.075], [5.012, 6.699, 17.478], [9.279, 3.682, 21.595], [6.155, 0.122, 15.067], [1.42, 5.35, 18.19], [7.672, 7.329, 18.063], [9.437, 3.685, 19.45], [3.979, 1.934, 23.563], [1.825, 8.926, 17.572], [0.026, 0.18, 23.18], [4.032, 0.184, 21.599], [9.227, 1.933, 23.554], [2.616, 1.933, 22.084], [7.863, 5.431, 22.071], [9.226, 5.436, 23.55], [6.422, 8.927, 23.6], [2.847, 1.982, 19.908], [1.17, 1.932, 23.607], [5.277, 0.178, 23.184], [4.029, 3.681, 21.6], [2.938, 8.961, 19.915], [7.071, 5.119, 16.123], [6.748, 3.679, 21.792], [2.358, 5.224, 14.059], [5.276, 7.179, 23.178], [2.42, 7.099, 18.125], [5.277, 3.68, 23.185], [7.865, 1.931, 22.077], [8.104, 5.454, 19.854], [0.118, 5.427, 19.745], [1.499, 3.682, 21.794], [1.159, 5.236, 15.978], [5.355, 5.601, 19.757], [9.276, 7.18, 21.588], [6.749, 0.18, 21.79], [0.207, 3.657, 17.824], [4.099, 6.658, 11.126], [6.754, 2.016, 18.459], [0.024, 3.681, 23.183], [4.056, 7.191, 19.417], [2.613, 5.433, 22.077], [1.168, 5.434, 23.601], [9.28, 0.185, 21.592], [8.687, 6.98, 14.504], [4.027, 7.179, 21.593], [6.422, 1.928, 23.604], [4.102, 0.197, 19.406], [8.158, 1.962, 19.98], [0.081, 1.694, 19.346], [9.393, 0.086, 19.525], [7.845, 0.116, 18.168], [2.547, 0.275, 18.02], [5.83, 7.8, 15.219], [5.26, 0.73, 17.583], [0.024, 7.181, 23.175], [8.191, 8.872, 20.019], [1.496, 7.182, 21.783], [3.979, 8.929, 23.55], [7.863, 8.93, 22.069], [6.692, 5.43, 18.252], [0.708, 8.618, 16.063], [6.747, 7.181, 21.782], [1.171, 8.928, 23.6], [9.382, 7.145, 19.329], [9.228, 8.932, 23.545], [3.977, 5.434, 23.555], [5.354, 1.846, 19.864], [1.139, 1.79, 16.178], [9.056, 3.406, 15.396], [0.057, 9.03, 18.941], [8.004, 3.69, 18.065], [6.997, 8.982, 18.521], [6.689, 3.545, 14.235], [2.386, 1.59, 14.527], [1.455, 3.38, 14.166], [0.324, 3.479, 15.718], [3.665, 8.788, 16.566], [5.88, 9.302, 13.961], [6.983, 6.393, 14.765], [0.083, 6.935, 15.753], [5.766, 7.287, 11.631], [10.064, 3.352, 10.93], [5.341, 8.963, 19.24], [3.505, 6.497, 15.172], [4.086, 4.232, 13.682], [10.323, 1.581, 10.886], [2.776, 3.75, 17.991]]}, "run_times": ["melt and quench of 2 cells with the learned potential PET-MAD, 64 runs (164 atoms): 2,055 to 5,384 s each on 4 vCPUs (AMD EPYC, Intel Xeon).", "r²SCAN relaxation, 128 runs (164 atoms): 103 to 858 s each on 16 vCPUs (AMD EPYC, Intel Xeon).", "HSE06 single point, 4 runs (164 atoms): 388 to 704 s each on 16 vCPUs (AMD EPYC, Intel Xeon)."]}